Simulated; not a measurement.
{"formula": "Y4Pt3Au", "space_group": "Pmm2", "property": "Mössbauer parameters", "of": {"nucleus": "197Au"}, "method": {"name": "r²SCAN", "program": "dft", "known_error": "Those of linear gold(I) were 11 to 38% too small, and those of square-planar gold(III) up to 1.9 mm/s off, most of all where the measured one is near zero."}, "notes": ["Spin–orbit coupling is left out, which can move the gradients at and beside Pt and Au. In our tests it moved some heavy elements' by next to nothing, and Bi's in Bi₂Se₃ by over half.", "The line was fitted to shifts from −1.47 to +2.45 mm/s, so one outside that range may be further off."], "values": {"sites": {"Au": {"isomer_shift_mm_per_s": null, "quadrupole_splitting_mm_per_s": 2.07, "Vzz_1e21_V_per_m2": 17.7, "asymmetry": 0.8, "Vzz_axis": "along a"}}}, "structure": {"cell": {"a": 3.771, "b": 4.511, "c": 10.599}, "sites": [["Y", "1a", 0, 0, 0], ["Y", "1b", 0, 0.5, 0.2836], ["Y", "1c", 0.5, 0, 0.502], ["Y", "1d", 0.5, 0.5, 0.7706], ["Pt", "1a", 0, 0, 0.7278], ["Pt", "1b", 0, 0.5, 0.5529], ["Pt", "1c", 0.5, 0, 0.2261], ["Au", "1d", 0.5, 0.5, 0.0531]], "relaxed_in": "r²SCAN", "starting_structure": "a calculated one from the Alexandria database"}, "ground_state": {"method": "r²SCAN", "program": "dft", "energy_above_hull_meV_per_atom": 7, "magnetic_order": "none"}, "notes_on_the_results": {"notes": ["The parameters are for atoms at rest. Velocities are for the γ ray of 77.3 keV. The splitting has the sign of eQVzz, for the ground level's tabulated quadrupole moment Q of +547 mb (Stone, IAEA, INDC(NDS)-0833, 2021).", "At Au the isomer shift comes out as +6.94 mm/s.", "By Löwdin's projections in the DFT code, Au's d orbitals hold 9.58 electrons, and dxy + dx²−y² − (dxz + dyz)/2 − dz² is −0.02, with z along the axis of Vzz. These counts move charge from anions to cations, so they compare only between sites with like neighbours, and to about 0.03 electron. A positive imbalance makes Vzz more positive, but uneven p orbitals, which aren't counted, often outweigh it.", "The isomer shift is against a source in Pt, from the density at the nucleus by a straight line that is fitted to the measured shifts of 12 sites. It misses those by nearly a fifth of their range, so the shift isn't given as a value."]}, "run_times": {"this_property": ["r²SCAN single point with electric field gradients (8 atoms, 2,244 k-points): 5.0 min on 4 vCPUs (Intel Xeon).", "r²SCAN single point with electric field gradients on a coarser k-mesh as a check (8 atoms, 1,080 k-points): 3.6 min on 4 vCPUs (Intel Xeon).", "r²SCAN single point (8 atoms, 480 k-points): 32 s on 4 vCPUs (AMD EPYC).", "Together these used 36 vCPU-minutes."]}}